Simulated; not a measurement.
{"formula": "Bi6AuO12", "space_group": "R-3", "property": "magnetic ground state among collinear orders", "method": {"name": "r²SCAN", "program": "dft", "known_error": "On oxides and halides that come out as metals without a U in our tests, it told rightly whether a magnet has a net moment or is an antiferromagnet in 25 of 44, and gave moments to 32 of 38 that have no magnetic order. Its competing phases and elements may have used any of our builds. Put on one zero, their energies agreed within 0.13 meV per atom in nine of ten, but about one magnetic run in fifty ended in another state."}, "notes": ["The moments are spins alone, and a site's is that within a sphere whose radius is about 0.4 of its atom's shortest bond.", "A label such as O1 counts that element's sites, in the structure's order.", "The values with spin–orbit coupling rest on a further run, with no atom moved and the spins started along c. All the others leave it out.", "Without a U, r²SCAN can turn an insulating oxide or halide with moments into a metal.", "r²SCAN can give a metal moments that are too large, or that the real one lacks, and can choose the wrong order."], "caution": "Some of these results are doubtful; see the notes after them.", "values": {"magnetic_order": "ferromagnetic", "kind_of_order_is_decided_in_this_method": true, "net_moment_μB_per_formula_unit": 0.98, "magnetisation_T": 0.04, "site_moments_μB": {"Au": 0.06, "O1": 0.06, "O2": 0.07}, "spin_polarisation_at_fermi_level_percent": -56, "with_spin_orbit": {"net_spin_moment_μB_per_formula_unit": 0.86}, "without_it_on_the_same_k_points": {"net_spin_moment_μB_per_formula_unit": 0.99}, "list_of_orders": [{"order": "parallel spins", "energy_meV_per_magnetic_atom": 0}, {"order": "no moments", "energy_meV_per_magnetic_atom": 19.2}]}, "structure": {"cell": {"a": 10.279, "c": 9.402}, "sites": [["Bi", "18f", 0.0487, 0.2449, 0.6586], ["Au", "3a", 0, 0, 0], ["O", "18f", 0.0392, 0.2058, 0.3895], ["O", "18f", 0.0471, 0.1855, 0.8856]], "relaxed_in": "r²SCAN", "starting_structure": "a calculated one from the Alexandria database"}, "ground_state": {"method": "r²SCAN", "program": "dft", "energy_above_hull_meV_per_atom": 103}, "notes_on_the_results": {"notes": ["By their coarse meshes of k-points, the list's energies can be several meV off.", "The polarisation is averaged over about 0.1 eV, and is negative since it favours the minority spin.", "This is the lowest state found from four collinear starts. The list's distances and energies, per Au, are from rougher runs with fewer k-points, on the structure relaxed from parallel spins. With the full k-points, and relaxed only where that promised a gain, the best other state lies 18.2 meV per Au higher.", "The ground state's Fermi level lies about 0.1 eV below a gap of about 1.1 eV, with 1 hole between them for every 19 atoms. The majority spin has a gap of 1.27 eV, with the Fermi level within 0.05 eV of its lower edge."]}}